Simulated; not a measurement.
{"formula": "ScAuSi", "space_group": "P2_1/m", "property": "relaxed structure and formation energy", "method": {"name": "r²SCAN", "program": "our DFT code", "known_error": "On alloys and other crystals with few anions or none in our tests, it missed measured formation enthalpies by 0.05 eV per atom and volumes by 1.5% on average. Its competing phases and elements may have used any of our builds. Put on one zero, their energies agreed within 0.13 meV per atom in nine of ten, but about one magnetic run in fifty ended in another state."}, "notes": ["A learned potential took the relaxation's first steps, and DFT finished it. No distortion of lower symmetry was looked for, except any that an order of spins or orbitals brings, so the crystal may be unstable against one.", "The values with spin–orbit coupling rest on a further run, with no atom moved. All the others leave it out. In our tests on six compounds, our DFT code and VASP differed by 0.01 eV per atom on average in the coupling's effect on the formation energy.", "The hull is built from a list of measured and predicted phases of these elements, in the same method. Most of those were relaxed by a learned potential and then loosely by DFT, which in a few left the potential's cell as it was.", "In our tests the cohesive energies of 22 transition metals missed by 0.4 eV per atom on average, and a compound carries its elements' errors in proportion.", "The states at the Fermi level are averaged over about 0.1 eV.", "A label such as Sc1 counts that element's sites, in the structure's order.", "The formation energy is relative to hcp Sc (ferromagnetic in r²SCAN, unlike the real metal; the moments lower that metal by about 40 meV per Sc atom), fcc Au and diamond Si."], "structure": {"cell": {"a": 6.729, "b": 4.035, "c": 11.495, "beta": 90.5}, "sites": [["Sc", "2e", 0.0186, 0.25, 0.2074], ["Sc", "2e", 0.5237, 0.25, 0.1211], ["Sc", "2e", 0.6558, 0.25, 0.4193], ["Au", "2e", 0.0122, 0.25, 0.5934], ["Au", "2e", 0.1578, 0.25, 0.9568], ["Au", "2e", 0.6339, 0.25, 0.7085], ["Si", "2e", 0.2506, 0.25, 0.4146], ["Si", "2e", 0.2699, 0.25, 0.7503], ["Si", "2e", 0.7579, 0.25, 0.9179]], "relaxed_in": "r²SCAN", "before_relaxation": {"source": "a calculated one from the Open Quantum Materials Database", "space_group": "P2_1/m", "cell": {"a": 6.772, "b": 4.047, "c": 11.577, "beta": 90.52}, "sites": [["Sc", "2e", 0.0215, 0.25, 0.208], ["Sc", "2e", 0.5261, 0.25, 0.1209], ["Sc", "2e", 0.656, 0.25, 0.4186], ["Au", "2e", 0.0112, 0.25, 0.5936], ["Au", "2e", 0.1562, 0.25, 0.9576], ["Au", "2e", 0.6311, 0.25, 0.7075], ["Si", "2e", 0.2527, 0.25, 0.4159], ["Si", "2e", 0.2676, 0.25, 0.751], ["Si", "2e", 0.7547, 0.25, 0.9169]]}}, "values": {"formation_energy_eV_per_atom": -0.793, "energy_above_hull_meV_per_atom": 12, "cohesive_energy_eV_per_atom": 4.83, "band_gap_eV": 0.0, "states_at_fermi_level_per_eV_per_atom": 0.14, "unenhanced_sommerfeld_coefficient_mJ_per_K2_per_mol_of_atoms": 0.34, "density_g_per_cm3": 8.62, "volume_Å3_per_atom": 17.34, "magnetic_order": "none", "formation_energy_with_spin_orbit_eV_per_atom": -0.817, "band_gap_with_spin_orbit_eV": 0.0, "states_at_fermi_level_with_spin_orbit_per_eV_per_atom": 0.14, "dimensions_of_bonding": 3, "is_polar": false, "nearest_neighbours_Å": {"Au–Si": 2.49, "Sc–Si": 2.73}, "neighbours": {"Sc1": "5 Si (3 at 2.84 and 2 at 2.91 Å), 7 Au at 3.00 to 3.23 Å and 3 Sc (1 at 3.46, 1 at 3.47 and 1 at 3.55 Å)", "Sc2": "5 Si (2 at 2.80, 1 at 2.83 and 2 at 2.86 Å), 5 Au (2 at 3.01, 2 at 3.08 and 1 at 3.09 Å) and 5 Sc at 3.45 to 3.55 Å", "Sc3": "5 Si (1 at 2.73, 2 at 2.84 and 2 at 2.85 Å), 6 Au at 3.01 to 3.33 Å and 4 Sc (3 at 3.46 and 1 at 3.53 Å)", "Au1": "4 Si (1 at 2.49, 1 at 2.62 and 2 at 2.68 Å), 3 Au (1 at 2.88 and 2 at 2.95 Å) and 5 Sc (2 at 3.01, 2 at 3.06 and 1 at 3.11 Å) [distorted cuboctahedron]", "Au2": "4 Si (1 at 2.50, 2 at 2.54 and 1 at 2.72 Å), 6 Sc at 3.00 to 3.09 Å and 2 Au at 3.10 Å [distorted cuboctahedron]", "Au3": "4 Si (1 at 2.50, 1 at 2.54 and 2 at 2.59 Å), 1 Au at 2.88 Å and 7 Sc at 3.01 to 3.33 Å", "Si1": "5 Au (2 at 2.59, 1 at 2.62 and 2 at 2.68 Å) and 4 Sc (1 at 2.73 and 3 at 2.84 Å)", "Si2": "3 Au (1 at 2.49 and 2 at 2.50 Å) and 6 Sc (2 at 2.84, 2 at 2.85 and 2 at 2.86 Å)", "Si3": "4 Au (3 at 2.54 and 1 at 2.72 Å) and 5 Sc (2 at 2.80, 1 at 2.83 and 2 at 2.91 Å)"}, "shortest_distances_of_other_pairs_Å": {"Si–Si": 3.79}, "lowest_mixture_of_other_formulas": [{"formula": "Sc2AuSi2", "space_group": "P4/mbm", "share_of_atoms": 0.556, "formation_energy_eV_per_atom": -0.82, "structure_is_from": "OQMD"}, {"formula": "ScAu2", "space_group": "I4/mmm", "share_of_atoms": 0.333, "formation_energy_eV_per_atom": -0.874, "structure_is_from": "the Materials Project"}, {"formula": "Si", "share_of_atoms": 0.111}], "energy_above_that_mixture_meV_per_atom": -46}, "measured": ["Measured on ScSiAu (P-6m2): volume 17.42 Å³/atom (diffraction)."], "notes_on_the_results": {"notes": ["The crystal lies 12 meV per atom above another structure of this formula, a measured one (COD 1510292) in space group P-6m2. That structure has a formation energy of −0.805 eV per atom and 17.7 Å³ per atom, and is listed with 6 atoms in its primitive cell. On its own mesh of k-points, that structure's gap is zero in r²SCAN.", "No lower state came from starting with parallel spins.", "It has no gap, as the valence and conduction bands overlap, by at least 0.40 eV.", "With spin–orbit coupling it has no gap, as the valence and conduction bands overlap by at least 0.35 eV. Without it there is none, as they overlap by at least 0.40 eV. The two overlaps come from different k-points, so a change in them needn't all be the coupling's."]}, "run_times": {"relaxation_and_ground_state": ["The learned potential PET-MAD, first guess at the structure, which DFT may not use (18 atoms): 11 s on 4 vCPUs (Intel Xeon).", "Our DFT code, r²SCAN single point (18 atoms, 30 k-points, spin-polarised): 16 s on 4 vCPUs (AMD EPYC).", "Our DFT code, r²SCAN single point, 4 runs (18 atoms): from 4 s (135 k-points, light settings) to 36 s (288 k-points) on 16 vCPUs, summing to 72 s.", "Our DFT code, r²SCAN relaxation (18 atoms, 120 k-points, 5 steps): 32 s on 16 vCPUs (Intel Xeon).", "Our DFT code, r²SCAN single point with band energies, 3 runs (18 atoms, 144 k-points): from 7 s (bands at 27 k-points) to 36 s (bands at 211 k-points) on 16 vCPUs, summing to 58 s.", "Our DFT code, r²SCAN single point with density of states (18 atoms, 72 k-points, 576-point k-mesh for the density of states): 11 s on 16 vCPUs (AMD EPYC).", "Our DFT code, r²SCAN+SOC single point with density of states (18 atoms, 72 k-points, 576-point k-mesh for the density of states): 97 s on 16 vCPUs (Intel Xeon).", "Our DFT code, r²SCAN+SOC single point with band energies (18 atoms, 72 k-points, bands at 15 k-points): 37 s on 16 vCPUs (Intel Xeon).", "Together these used 84 vCPU-minutes."]}}